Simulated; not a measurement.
{"formula": "GaAsO4", "space_group": "P3_121", "property": "the elastic constants, and the bulk, shear and Young's moduli, in HSE06", "method": {"name": "small strains in HSE06, starting from the crystal as relaxed in HSE06", "program": "dft", "run_in": "HSE06", "as_run": ["The DFT code strained the relaxed crystal in HSE06. Its stresses are corrected for a coarse k-mesh by runs of r²SCAN."], "in_general": "The crystal is relaxed in HSE06, with D3 dispersion if its ground state is in HSE06+D3 or has layers, chains or molecules, and strained slightly along each independent direction, in its magnetic order. Each cell's atoms are relaxed on a coarse k-mesh, and r²SCAN's change of stress on a fine one corrects for that, except in magnetic, correlated or nearly gapless insulators. The moduli are Hill's means at 0 K. The DFT code relaxes the crystal and each strained cell's atoms, and gives the stresses. Our own scripts combine them and fit the constants."}, "notes": ["The DFT code strained the relaxed crystal in HSE06. Its stresses are corrected for a coarse k-mesh by runs of r²SCAN."], "structure": {"cell": {"a": 5.088, "c": 11.495}, "sites": [["Ga", "3a", 0.456, 0, "1/3"], ["As", "3b", 0.4554, 0, "5/6"], ["O", "6c", 0.0934, 0.6914, 0.2807], ["O", "6c", 0.117, 0.7134, 0.7919]], "relaxed_in": "HSE06", "starting_structure": "a measured one from the Crystallography Open Database"}, "values": {"bulk_modulus_in_HSE06_in_GPa": 35, "shear_modulus_in_HSE06_in_GPa": 24, "Young's_modulus_in_HSE06_in_GPa": 59}, "notes_on_the_results": {"notes": ["Elastic constants in GPa (atoms relaxed under strains of about 1%, x along a and y in the plane of a and b): C₁₁ = 54.7, C₁₂ = 18.3, C₁₃ = 21.7, C₃₃ = 87.7, C₄₄ = 30.9, C₁₄ = 2.2.", "A polycrystal, by Hill's mean: bulk modulus 34.7 GPa, shear modulus 24.2 GPa, Young's modulus 58.8 GPa, Poisson's ratio 0.22.", "Held at the hybrid's lattice and not its own, and with its atoms relaxed, r²SCAN gives a bulk modulus of 32.6 GPa and a shear modulus of 23.2 GPa."]}, "run_times": {"this_calculation": ["r²SCAN relaxation in a fixed cell for the elastic constants, 5 runs (18 atoms, 72 k-points): from 13 s (5 steps) to 23 s (6 steps) on 16 vCPUs (AMD EPYC), summing to 90 s.", "HSE06 relaxation in a fixed cell for the elastic constants, 4 runs (18 atoms, 18 k-points): from 20 s (3 steps) to 50 s (4 steps) on 16 vCPUs, summing to 1.9 min.", "r²SCAN single point for the elastic constants, 8 runs (18 atoms): from 8 s (18 k-points) to 25 s (72 k-points) on 4 vCPUs, summing to 2.1 min.", "Together these used 63 vCPU-minutes."]}}